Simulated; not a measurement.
{"formula": "TlAsH2Cl8", "space_group": "P-1", "property": "electric field gradients and quadrupole couplings", "method": {"name": "r²SCAN+rVV10", "program": "dft", "known_error": "In our tests on 74 crystals, 83 quadrupole couplings of various elements lay typically 10% from the measured ones, and within 25% four times in five, though small ones can be far off."}, "notes": ["The gradients are for atoms at rest. Vzz is the tensor's principal value of largest size. A coupling is the size of eQVzz/h, for the isotope's tabulated quadrupole moment Q (Stone, IAEA, INDC(NDS)-0833, 2021). A site's number counts its element's sites in the structure's order.", "Spin–orbit coupling is left out, which can move the gradients at and beside Tl. In our tests it moved some heavy elements' by next to nothing, and Bi's in Bi₂Se₃ by over half.", "We haven't compared a gradient at Tl with measurement, so the known error doesn't cover it.", "Our tests had no ²H.", "The remaining notes are on the crystal's structure and ground state.", "Without spin–orbit coupling, the gap in r²SCAN+rVV10 of a halide of Tl or Pb is typically about 10% too narrow."], "caution": "Some of these results are doubtful; see the notes after them.", "values": {"sites": {"Tl": {"Vzz_1e21_V_per_m2": -13.7, "asymmetry": 0.58}, "As": {"Vzz_1e21_V_per_m2": 4.8, "asymmetry": 0.42, "isotope": "75As", "quadrupole_coupling_size_MHz": 36.1, "highest_NQR_line_MHz": 18.6}, "H": {"Vzz_1e21_V_per_m2": 0.73, "asymmetry": 0.22, "isotope": "2H", "quadrupole_coupling_size_MHz": 0.051, "highest_NQR_line_MHz": 0.041}, "Cl1": {"Vzz_1e21_V_per_m2": -14.2, "asymmetry": 0.38, "Vzz_axis": "at 90° to its shortest bond (to As)", "isotope": "35Cl", "quadrupole_coupling_size_MHz": 28.1, "highest_NQR_line_MHz": 14.4}, "Cl2": {"Vzz_1e21_V_per_m2": -14.1, "asymmetry": 0.37, "Vzz_axis": "at 89° to its shortest bond (to As)", "isotope": "35Cl", "quadrupole_coupling_size_MHz": 28.0, "highest_NQR_line_MHz": 14.3}, "Cl3": {"Vzz_1e21_V_per_m2": -18.3, "asymmetry": 0.62, "Vzz_axis": "at 90° to the line to its nearest atom, an H", "isotope": "35Cl", "quadrupole_coupling_size_MHz": 36.2, "highest_NQR_line_MHz": 19.2}, "Cl4": {"Vzz_1e21_V_per_m2": -15.2, "asymmetry": 0.81, "Vzz_axis": "at 90° to the line to its nearest atom, an H", "isotope": "35Cl", "quadrupole_coupling_size_MHz": 30.1, "highest_NQR_line_MHz": 16.6}}}, "structure": {"cell": {"a": 6.032, "b": 6.381, "c": 7.366, "alpha": 89.27, "beta": 90.03, "gamma": 87.82}, "sites": [["Tl", "1a", 0, 0, 0], ["As", "1b", 0, 0, 0.5], ["H", "2i", 0.2576, 0.676, 0.2726], ["Cl", "2i", 0.2168, 0.1831, 0.2626], ["Cl", "2i", 0.2486, 0.1424, 0.7346], ["Cl", "2i", 0.2565, 0.6744, 0.4688], ["Cl", "2i", 0.2597, 0.679, 0.0384]], "relaxed_in": "r²SCAN+rVV10", "starting_structure": "a calculated one from the Alexandria database"}, "ground_state": {"method": "r²SCAN+rVV10", "program": "dft", "energy_above_hull_meV_per_atom": 77, "magnetic_order": "none"}, "notes_on_the_results": {"notes": ["By Löwdin's projections, Cl1's p orbital along the axis of Vzz holds 1.94 electrons, and the two across it 1.69 each on average; Cl3's p orbital along the axis of Vzz holds 1.97 electrons, and the two across it 1.63 each on average; Cl4's p orbital along the axis of Vzz holds 1.96 electrons, and the two across it 1.69 each on average. These counts move charge from anions to cations, so they compare only between sites with like neighbours, and to about 0.03 electron. In our tests such counts followed large changes of a gradient, but not always those of about 10%.", "Where the asymmetry is near 1, Vzz's sign and axis say little."]}, "run_times": {"this_property": ["r²SCAN+rVV10 single point with electric field gradients (12 atoms, 144 k-points): 6 s on 16 vCPUs (AMD EPYC).", "r²SCAN+rVV10 single point (12 atoms, 144 k-points): 8 s on 16 vCPUs (AMD EPYC).", "Together these used 3.7 vCPU-minutes."]}}